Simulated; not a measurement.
{"formula": "PbBi2S4", "space_group": "Pnma", "property": "relaxed structure and ground state", "method": {"name": "vdW-DF2", "program": "VASP 6.6.1", "in_general": "The crystal is relaxed with density functional theory in VASP, a plane-wave PAW code, using vdW-DF2, a nonlocal van der Waals functional, with spin. DFT starts from a learned potential's guess (PET-MAD or PET-OMat) where that lies near the starting structure, and from the starting structure too where the guess goes far. A few collinear magnetic orders are tried wherever a moment survives, and the relaxation keeps the starting symmetry unless such an order lowers it. All this is at 0 K, for perfectly ordered crystals, without zero-point energy, spin–orbit coupling or a Hubbard U. VASP gives the energies, forces and stresses, and our own optimiser moves the atoms and the cell, with the stress corrected for the finite cutoff.", "caveats": ["Spin–orbit coupling, which is left out, may narrow or close this gap. In our tests on 266 insulators with bismuth, pooled over methods from PBE and r²SCAN to hybrids and G₀W₀, it took 0.45 eV off the gap in the median, and up to 1.7."]}, "values": {"volume_Å3_per_atom": 29.01, "density_g_per_cm3": 6.16, "formation_energy_eV_per_atom": -0.505, "band_gap_eV": 1.08, "least_direct_gap_eV": 1.28, "magnetic_order": "none"}, "structure": {"cell": {"a": 12.701, "b": 4.186, "c": 15.278}, "sites": [["Pb", "4c", 0.2192, 0.25, 0.1651], ["Bi", "4c", 0.0813, 0.25, 0.8983], ["Bi", "4c", 0.0639, 0.25, 0.3911], ["S", "4c", -0.0048, 0.25, 0.2114], ["S", "4c", 0.082, 0.25, 0.5826], ["S", "4c", 0.2845, 0.25, 0.8131], ["S", "4c", 0.3666, 0.25, 0.5277]], "relaxed_in": "vdW-DF2", "starting_structure": "a measured one from the Crystallography Open Database", "before_relaxation": {"space_group": "Pnma", "cell": {"a": 11.802, "b": 4.076, "c": 14.569}, "sites": [["Pb", "4c", 0.2467, 0.25, 0.1526], ["Bi", "4c", 0.0681, 0.25, 0.8906], ["Bi", "4c", 0.1019, 0.25, 0.4053], ["S", "4c", 0.0174, 0.25, 0.2117], ["S", "4c", 0.0532, 0.25, 0.5931], ["S", "4c", 0.2587, 0.25, 0.7972], ["S", "4c", 0.3356, 0.25, 0.5161]]}}, "measured": ["Measured at an unlisted temperature: a = 11.802 Å, b = 4.076 Å and c = 14.569 Å (Olsen et al., Physics and Chemistry of Minerals, 2007; COD 9010916). The relaxed volume is 15.9% larger. In the measured cell, the relaxed fractional coordinates put the farthest atom 0.49 Å from its measured place."], "notes_on_the_results": {"notes": ["Relaxed PbBi₂S₄: space group Pnma, 28 atoms in the primitive cell, 29.01 Å³ per atom, 6.16 g/cm³", "Neighbours: Pb has 7 S at 2.93 to 3.51 Å [1 more S at 3.98 Å]. Bi1 has 6 S (2 at 2.85, 1 at 2.89 and 3 at 2.95 Å) [BiS₆ octahedron, angles 85 to 96°]. Bi2 has 6 S at 2.82 to 3.08 Å [BiS₆ octahedron, angles 80 to 110°]. S1 has 3 Bi (2 at 2.85 and 1 at 2.88 Å) and 1 Pb at 2.93 Å. S2 has 3 Bi (2 at 2.82 and 1 at 2.93 Å) and 2 Pb at 3.51 Å. S3 has 3 Bi (1 at 2.89 and 2 at 3.08 Å) and 2 Pb at 3.08 Å. S4 has 3 Bi at 2.95 Å and 2 Pb at 3.16 Å. The shortest Pb–Bi distance is 3.98 Å.", "DFT ends in this structure both from the starting structure and from a learned potential's guess.", "Formation energy: −0.505 eV per atom, from fcc Pb (space group Fm-3m), rhombohedral Bi (space group R-3m) and orthorhombic S₈ (space group Fddd).", "Magnetism: no moments survive from a start with parallel spins.", "Band gap (vdW-DF2): 1.08 eV, indirect, from a point near k = (0, 0.42, 0) to Γ. The least direct gap is 1.28 eV, at a point near k = (0, 0, 0.34). Spin–orbit coupling, which is left out, may narrow or close this gap. In our tests on 266 insulators with bismuth, pooled over methods from PBE and r²SCAN to hybrids and G₀W₀, it took 0.45 eV off the gap in the median, and up to 1.7. Here k is in the reciprocal axes of the conventional cell."]}, "run_times": {"this_calculation": ["The learned potential PET-MAD, first guess at the structure, which DFT may not use (28 atoms): 10 s on 4 vCPUs (AMD EPYC).", "VASP, vdW-DF2 single point, 2 runs (28 atoms, spin-polarised, light settings): 1.9 min (6 k-points) and 3.1 min (8 k-points) on 32 vCPUs (AMD EPYC).", "The learned potential PET-OMat, finite-difference Hessian to precondition DFT's relaxation, 5 runs (28 atoms): 10 to 15 s each on 4 vCPUs, summing to 60 s.", "VASP, vdW-DF2 relaxation, 5 runs (28 atoms): from 9.5 min (6 k-points, 7 steps) to 34 min (6 k-points, 12 steps) on 32 vCPUs (AMD EPYC), summing to 86 min.", "VASP, vdW-DF2 single point with band energies (28 atoms, 12 k-points, bands at 73 k-points): 21 min on 32 vCPUs (AMD EPYC).", "Together these used 60 vCPU-hours."]}}